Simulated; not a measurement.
{"material": "amorphous W₆₇N₂₈P₅", "nominal_atomic_percent": {"N": 28.0, "P": 5.0, "W": 67.0}, "how_its_cells_were_made": "The learned potential PET-MAD-S 1.6 cooled 6 melts of about 100 atoms (starting temperature 4000 to 4400 K) at 88 to 97 K/ps, with its pressure corrected to DFT's, to 45% of their starting temperature, and then to 300 K in a few ps. VASP, in r²SCAN at one k-point, without spin, then relaxed each glass's atoms and volume at 0 K. Springs keep nitrogen atoms from pairing while a cell is hot, so a real melt might lose that nitrogen as gas. So fast a quench leaves more disorder than a real glass has, and the composition may really crystallise or unmix.", "cells": 5, "density": {"method": "The volume that VASP's r²SCAN gave after the learned potential's quench.", "known_error": "Against 31 measured amorphous metals it was 3% high on average, and its root-mean-square error in a change was 9%.", "g_per_cm3": 15.4}, "resistivity": {"method": "Calculated by the Kubo–Greenwood formula, in r²SCAN without spin, by our plane-wave PAW DFT code, at 500 eV on a shifted 3×3×3 mesh. The formula's delta function is broadened to a half-width of 0.1 eV at 1/e of its height. The cells' conductivities are averaged over the axes and then over the cells. The structure is VASP's relaxed one, with no thermal motion, so the temperature enters only by the Fermi function. Spin–orbit coupling, localisation beyond the cell, and a real sample's impurities, voids and surfaces are left out.", "known_error": "It narrowly missed our bar on 93 measured amorphous metals with under 40% of Mn, Fe and Co. It was about 10% low on average, and the root-mean-square error of the logarithm was 26% (32% among films), against 53% for one constant. By a split made afterwards, the 71 that are based on transition metals give 21% against 28%, with 83% of clearly different pairs in the right order, where our bar is 85%. All ten that measure over 300 µΩ cm came out at 0.4 to 0.7 of that. Only one of the 93 held nitrogen, and none was a boride or phosphide of an early transition metal.", "numerical_tests": "In tests on other cells, a 4×4×4 mesh moved seven resistivities by −2 to +7%. In PBEsol, 200 atoms moved three glasses' by about 1%, and raised a better conductor's by 19%. Our own sum on VASP's matrix elements agreed within 3% in three cells, in r²SCAN and PBEsol.", "cautions": ["Some of these results are doubtful; see the notes after them."], "at_300_k_microohm_cm": 207.0, "its_standard_error_over_the_cells": 7.0, "by_cell_microohm_cm": {"1": 223.0, "2": 191.0, "3": 193.0, "4": 222.0, "5": 211.0}, "at_other_broadenings_microohm_cm": {"0.05 eV": 224.0, "0.2 eV": 200.0, "0.4 eV": 187.0}, "notes_on_the_results": {"cautions": ["In cells 1, 2, 4 and 5, the program found no broadening at which the conductivity is level at 300 K.", "The ten checked alloys that were calculated at over 200 µΩ cm came out at 0.5 to 1.4 of their measured values, and mostly too low."]}}, "thermal_conductivity": {"method": "The electrons' part is from the same Kubo–Greenwood sums, in r²SCAN without spin, by our plane-wave PAW DFT code. The vibrations' part is by the harmonic theory of Allen and Feldman, in r²SCAN without spin, by our plane-wave PAW DFT code. That relaxed the atoms of cells 1 and 2 again, and found the force constants by perturbation theory, at 500 eV and Γ with the levels smeared by 0.2 eV. They were interpolated to 4×4×4 wavevectors, and the theory's delta function was given a standard deviation of 0.55 to 0.59 meV. The structure is frozen at every temperature. Anharmonicity and the long free paths of sound waves are left out.", "known_error": "It failed our check on 17 totals from laboratories, with a root-mean-square error of the logarithm of 44%, against 42% for a guess from one resistivity for all. Without one paper's three Fe–Sn films, whose values are indirect, those are 27 and 39%. By a split made afterwards, the seven non-magnetic ones, all bulk glasses of Zr or Pd, give 9 and 15%, but are too few to judge by. The electrons' part has the resistivity's error. In five non-magnetic glasses the vibrations' part was 0.4 to 0.8 of what the measured total leaves after the Wiedemann–Franz law. Only room temperature was compared.", "total_at_300_k_w_per_m_k": 4.06, "electrons_part_at_300_k_w_per_m_k": 3.54, "their_lorenz_number_v2_per_k2": 2.44e-08, "vibrations_part_at_300_k_w_per_m_k": 0.52, "total_by_temperature_w_per_m_k": {"100 K": 1.6, "150 K": 2.24, "200 K": 2.85, "250 K": 3.46, "300 K": 4.06, "400 K": 5.26, "500 K": 6.47, "600 K": 7.72}}, "thermopower": {"method": "The same Kubo–Greenwood sums, in r²SCAN without spin, by our plane-wave PAW DFT code.", "known_error": "It isn't converged in the mesh or the broadening, and halving or doubling that flipped its sign in about a third of 270 alloys. In three papers' nine glasses, eight of them based on Ca or Ga, its sign was right, and its root-mean-square error was 4 µV/K, against 6 for guessing zero. It didn't follow their changes with composition.", "at_300_k_microvolt_per_k": -2.1, "its_standard_error_over_the_cells": 1.0, "at_other_broadenings_microvolt_per_k": {"0.05 eV": -0.2, "0.2 eV": -0.7}}, "density_of_states": {"method": "Our sums over the same levels, in r²SCAN without spin, by our plane-wave PAW DFT code, each broadened by exp(−x²/s²) with s = 0.15 eV, and counting both spins.", "known_error": "It wasn't checked against measurements. A measured Sommerfeld coefficient is larger than the bare one, by the electrons' coupling to vibrations and spins.", "at_the_fermi_level_per_ev_and_atom": 0.45, "bare_sommerfeld_coefficient_mj_per_k2_and_mole_of_atoms": 1.1, "by_depth_below_the_fermi_level_per_ev_and_atom": {"0.5 eV": 0.51, "1 eV": 0.57, "1.5 eV": 0.64, "2 eV": 0.69, "2.5 eV": 0.72, "3 eV": 0.74, "3.5 eV": 0.7, "4 eV": 0.65, "4.5 eV": 0.58, "5 eV": 0.5, "5.5 eV": 0.51, "6 eV": 0.5, "6.5 eV": 0.54, "7 eV": 0.56, "7.5 eV": 0.52, "8 eV": 0.47}}, "thermodynamics": {"method": "Our harmonic sums over the modes of cells 1 and 2, in r²SCAN without spin, by our plane-wave PAW DFT code, at constant volume and with no part for electrons or spins.", "known_error": "They weren't checked against measurements. They leave out anharmonicity, expansion, the glass transition and the configurational entropy.", "heat_capacity_j_per_g_k": {"100 K": 0.0992, "150 K": 0.126, "200 K": 0.144, "250 K": 0.156, "300 K": 0.164, "400 K": 0.175, "500 K": 0.181, "600 K": 0.185}, "vibrational_entropy_at_300_k_j_per_k_and_mole_of_atoms": 28.7, "zero_point_energy_mev_per_atom": 48.4}, "notes_on_the_results": {"remarks": ["One melt gave no relaxation. The relaxation stalled."]}, "run_times": ["r²SCAN ground state and Kubo–Greenwood sums in our DFT code, 5 runs (97 to 103 atoms): 151 to 235 s each on 16 vCPUs (AMD EPYC).", "r²SCAN relaxation, perturbation theory and Allen–Feldman sums in our DFT code, 2 runs (97 to 103 atoms): 497 to 605 s each on 16 vCPUs (AMD EPYC)."]}